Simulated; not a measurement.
{"formula": "CaZn3Al2", "space_group": "Cmcm", "property": "electric field gradients and quadrupole couplings", "method": {"name": "r²SCAN", "program": "dft", "known_error": "In our tests on 74 crystals, 83 quadrupole couplings of various elements lay typically 10% from the measured ones, and within 25% four times in five, though small ones can be far off."}, "notes": ["The gradients are for atoms at rest. Vzz is the tensor's principal value of largest size. A coupling is the size of eQVzz/h, for the isotope's tabulated quadrupole moment Q (Stone, IAEA, INDC(NDS)-0833, 2021). A site's number counts its element's sites in the structure's order."], "caution": "Some of these results are doubtful; see the notes after them.", "values": {"sites": {"Ca": {"Vzz_1e21_V_per_m2": -0.95, "asymmetry": 0.82, "isotope": "43Ca", "quadrupole_coupling_size_MHz": 0.938, "highest_NQR_line_MHz": 0.186}, "Zn1": {"Vzz_1e21_V_per_m2": 3.55, "asymmetry": 0.48, "isotope": "67Zn", "quadrupole_coupling_size_MHz": 10.5, "highest_NQR_line_MHz": 3.02}, "Zn2": {"Vzz_1e21_V_per_m2": -4.79, "asymmetry": 0.17, "isotope": "67Zn", "quadrupole_coupling_size_MHz": 14.1, "highest_NQR_line_MHz": 4.21}, "Al": {"Vzz_1e21_V_per_m2": 1.22, "asymmetry": 0.53, "Vzz_axis": "at 85° to its shortest bond (to Zn)", "isotope": "27Al", "quadrupole_coupling_size_MHz": 4.33, "highest_NQR_line_MHz": 1.24}}}, "structure": {"cell": {"a": 9.768, "b": 8.266, "c": 5.486}, "sites": [["Ca", "4c", 0, 0.1754, 0.25], ["Zn", "4c", 0, 0.5549, 0.25], ["Zn", "8g", 0.153, 0.7901, 0.25], ["Al", "8e", 0.2807, 0, 0]], "relaxed_in": "r²SCAN", "starting_structure": "a calculated one from the Alexandria database"}, "ground_state": {"method": "r²SCAN", "program": "dft", "energy_above_hull_meV_per_atom": 78, "magnetic_order": "none"}, "notes_on_the_results": {"notes": ["By Löwdin's projections, Al's p orbital along the axis of Vzz holds 0.94 electrons, and the two across it 1.05 each on average. These counts move charge from anions to cations, so they compare only between sites with like neighbours, and to about 0.03 electron. In our tests an imbalance of under 0.2 electron followed the gradient poorly.", "At Ca, Zn1 and Zn2, a coarser mesh of k-points may change the gradient by up to a quarter, or by 0.04 × 10²¹ V/m² where it is small.", "Where the asymmetry is near 1, Vzz's sign and axis say little."]}, "run_times": {"this_property": ["r²SCAN single point with electric field gradients, 2 runs (12 atoms): 10 s (420 k-points) and 12 s (900 k-points) on 16 vCPUs (AMD EPYC).", "r²SCAN single point (12 atoms, 420 k-points): 8 s on 16 vCPUs (AMD EPYC).", "Together these used 8.0 vCPU-minutes."]}}